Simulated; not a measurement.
{"formula": "CeTh3S8", "space_group": "I4/mmm", "property": "orbital make-up of the electronic states", "method": {"name": "r²SCAN, with Löwdin's projections of the states", "program": "our DFT code", "known_error": "In our tests on 61 crystals, our DFT code and VASP agreed within 0.05 eV on a centre and 1 point on a share nine times in ten, but another choice of orbitals often changes a share by 10 to 60% of itself, and typically moves a centre by 0.1 eV, or by 0.3 for an early metal's d and 0.7 for a metal's p."}, "notes": ["Our DFT code projects the states on free atoms' orbitals, made orthogonal by Löwdin's method, and our own script averages over energy, so counts and shares are approximate.", "A shell's centre is the mean energy of the middle 80% of its filled states, over all its element's atoms, and its marks are the means around their 10% and 90% points. Its count includes its share of the bonds, so a formally empty shell has one too.", "The shares of the highest filled and the lowest empty state are means over any states that are degenerate with them. Those within 0.3 eV can differ, since a flatter band nearby can outweigh that state.", "In reality the 5f states of Th are much changed by spin–orbit coupling and by correlation, which are left out, so their figures are only a rough guide.", "The rest of the states lies in shells that aren't named, such as most elements' outer s, or in no orbital, as between the atoms. Most metals' empty p shells aren't projected on, so their neighbours' counts and shares take in part of that weight.", "The d shells of Ce and Th are wide enough to take in part of the neighbours' states, so their weight in the filled states can be too high.", "The f shell of Th is empty in the free atom, so its count is mixed in from other states, and its weight in the filled states depends much on the projection.", "These states are calculated without spin–orbit coupling, which would split Ce 4f, Th 5f and Th 6d.", "The remaining notes are on the crystal's structure and ground state.", "r²SCAN leaves the 4f electron of trivalent Ce at the Fermi level, which can make an insulator a metal. A partly filled 4f shell has several states in r²SCAN, and a calculation can end in one that is up to 0.1 eV per atom above the lowest."], "caution": "The crystal's structure or ground state is in some doubt; see the notes after the results.", "structure": {"cell": {"a": 6.653, "c": 13.304}, "sites": [["Ce", "2a", 0, 0, 0], ["Th", "2b", 0, 0, 0.5], ["Th", "4d", 0, 0.5, 0.25], ["S", "16m", 0.2485, 0.2485, 0.1243]], "relaxed_in": "r²SCAN", "starting_structure": "a calculated one from the Alexandria database"}, "values": {"filled_shells": {"Ce 5d": {"electrons_per_atom": 2.0, "centre_eV": null, "lower_mark_eV": null, "upper_mark_eV": -0.7}, "Ce 4f": {"electrons_per_atom": 1.1, "centre_eV": -0.77, "lower_mark_eV": -2.1, "upper_mark_eV": -0.2}, "Th 6d": {"electrons_per_atom": 2.1, "centre_eV": null, "lower_mark_eV": null, "upper_mark_eV": -0.8}, "Th 5f": {"electrons_per_atom": 0.7, "centre_eV": -1.24, "lower_mark_eV": -4.7, "upper_mark_eV": -0.3}, "S 3p": {"electrons_per_atom": 4.5, "centre_eV": -1.85, "lower_mark_eV": -3.4, "upper_mark_eV": -0.4}}, "shares_within_0.3_eV_of_the_valence_band_top_percent": {"S 3p": 79, "Th 5f": 8, "Ce 4f": 6, "Th 6d": 3, "Ce 5d": 2, "the rest": 2}, "shares_within_0.3_eV_of_the_conduction_band_bottom_percent": {"Ce 4f": 94, "S 3p": 4, "Th 5f": 1, "Th 6d": 1, "the rest": 1}, "shares_of_the_highest_filled_state_percent": {"S 3p": 87, "Th 5f": 6, "Ce 5d": 3, "Th 6d": 2, "the rest": 2}, "shares_of_the_lowest_empty_state_percent": {"Ce 4f": 96, "Th 6d": 2, "S 3p": 1, "Th 5f": 1}}, "ground_state": {"method": "r²SCAN", "program": "our DFT code", "energy_above_hull_meV_per_atom": 15, "magnetic_order": "none"}, "notes_on_the_results": {"notes": ["Part of Ce 5d lies far down, among the s bands, which pull its lower mark down to −11.4 eV, and can pull its centre too, which comes out at −3.51 eV, so neither is given as a value.", "Part of Th 6d lies far down, among the s bands, which pull its lower mark down to −11.5 eV, and can pull its centre too, which comes out at −3.79 eV, so neither is given as a value.", "Energies are from the valence-band top, and states are counted down to −12 eV, or −17 for Ce 5d, Th 6d and S 3p. A shell may have gaps between its marks, so its centre is a mean and needn't be a level. Weight in a distant band can pull a mark far out, and the centre too.", "The remaining notes are on the crystal's structure and ground state.", "At its size, the gap in r²SCAN is typically 20 to 40% too narrow, by our tests, and can be under half the real one.", "Its Ce comes out tetravalent, with no moment, which is doubtful in a compound without N, O, F or Cl: in our tests Ce was trivalent in all 30 such compounds that had a gap and a measured structure, though most of their formulas ask for that. So the real crystal, if it exists, may have moments on Ce, and then a narrower gap or none, whatever the method's usual error."]}, "run_times": {"this_property": ["Our DFT code, r²SCAN single point with density of states (12 atoms, 5×5×5 k-mesh, 10×10×10 k-mesh for the density of states): 28 s on 16 vCPUs (Intel Xeon)."]}}